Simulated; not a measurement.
{"formula": "Cs2MoO4", "space_group": "Pnma", "property": "large polarons", "method": {"name": "r²SCAN, by Fröhlich's model and Feynman's solution of it, from the band masses, the Born charges and the vibrations at Γ", "program": "dft", "known_error": "In our tests on six simple semiconductors and halides, the electrons' coupling lay within 20% of the value that follows from measurements in five (listed by Devreese, arXiv:cond-mat/0004497) and was half of it in CuCl (whose measured phonon we took from memory), and holes, edges of d or f bands and compounds of Pb, Bi or Po weren't tested."}, "notes": ["Masses are in electron masses, at the polar phonons' energy from each band edge, and α is the Fröhlich coupling. The model leaves out short-range forces, which can trap a carrier whatever its α.", "Here k is in the reciprocal vectors of the cell that is given.", "The remaining notes are on the crystal's structure and ground state.", "In a wide-gap oxide of Ti, V, Nb, Ta, Mo or W, the gap in r²SCAN is typically 0 to 15% below the measured edge of absorption, by our tests."], "caution": "Some of these results are doubtful; see the notes after them.", "values": {"electron_frohlich_coupling": null, "electron_polaron_binding_meV": null, "electron_polaron_mass_m_e": null, "hole_frohlich_coupling": 22.7, "hole_polaron_binding_meV": null, "hole_polaron_mass_m_e": null, "mean_longitudinal_polar_phonon_meV": 23}, "structure": {"cell": {"a": 8.543, "b": 6.539, "c": 11.626}, "sites": [["Cs", "4c", 0.0101, 0.25, 0.2058], ["Cs", "4c", 0.3299, 0.25, 0.9152], ["Mo", "4c", 0.2745, 0.25, 0.5785], ["O", "4c", 0.206, 0.25, 0.4344], ["O", "4c", 0.4811, 0.25, 0.5811], ["O", "8d", 0.2028, 0.0281, 0.6482]], "relaxed_in": "r²SCAN", "starting_structure": "a calculated one from the Materials Project"}, "ground_state": {"method": "r²SCAN", "program": "dft", "energy_above_hull_meV_per_atom": 0, "magnetic_order": "none"}, "notes_on_the_results": {"notes": ["ε∞ is 2.72 and ε₀ is 7.33, and 1/ε∞ − 1/ε₀, as a mean over directions, is 0.230. The longitudinal polar modes that screen most lie between 12 and 110 meV. One mean stands for them only roughly.", "Electrons, at Γ: the conductivity mass is 5.7, and α uses ⟨√m⟩² = 5.3. Summed over the polar modes, α is 14.23, and with a mean phonon of 23 meV the length √(ħ/2mω) is 5.6 Å. The polaron is bound by 552 meV, and its mass is 3900. The polaron's binding and mass are unsure, since so strongly coupled a carrier may well trap itself and hop, which a large polaron's model doesn't describe. None of these numbers for the electrons counts as a value, since in r²SCAN another valley at the zone-boundary point k = (0, 0.5, 0.5), or a flat stretch of the band, lies within 0.05 eV of their edge, and the model leaves that out.", "Holes, at Γ: the conductivity mass is 11, and α uses ⟨√m⟩² = 13. Summed over the polar modes, α is 22.68, and with a mean phonon of 23 meV the length √(ħ/2mω) is 3.6 Å. The polaron is bound by 1290 meV, and its mass is 82000. With the band's anisotropy, the coupling adds to the polaron's mass, to first order, as α = 30.72 would in a round band. By direction and band, the masses run from about 5.4 to 63 or more, so one mass stands for them only roughly. The polaron's binding and mass count as no value, since so strongly coupled a carrier may well trap itself and hop, which a large polaron's model doesn't describe. Many carriers would lie further from the edge than the band was followed, so the conductivity mass and the polaron's mass are rough.", "Each band within 0.12 eV of an edge is calculated out to 0.4 Å⁻¹ from it, and interpolated smoothly between the calculated directions. The conductivity mass is from the carriers' mean squared speed in those bands, by Boltzmann's weights. Their kT is set to two fifths of the phonons' energy, so that a parabolic band's current would be carried at that energy.", "For the coupling and the range of masses, a band is taken as a parabola in each direction, which understates α and the polaron's mass where it flattens further out. Where it doesn't reach the phonons' energy, the parabola is fitted where it comes nearest to that, and is rough. In the coupling, a split-off band counts by its Boltzmann factor at 300 K, or is left out if it's over 0.04 eV away and flat in some direction. A polaron's mass is the conductivity mass times the factor that Feynman's whole solution gives for the ellipsoid that best fits its band.", "The lowest vibration at Γ, at 20 cm⁻¹, is too near zero to tell whether the crystal would distort."]}, "run_times": {"this_property": ["r²SCAN DFPT Γ-point phonons, permittivity and Born charges with their ground state (28 atoms, 18 k-points, further k-points of its own for the field's response): 98 s on 16 vCPUs (Intel Xeon).", "r²SCAN single point with band energies, 4 runs (28 atoms, 18 k-points): from 10 s (bands at 10 k-points) to 31 s (bands at 56 k-points) on 16 vCPUs (Intel Xeon), summing to 73 s.", "r²SCAN single point with band energies (28 atoms, 18 k-points, bands at 6 k-points): 14 s on 4 vCPUs (AMD EPYC).", "Together these used 47 vCPU-minutes."]}}